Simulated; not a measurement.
{"formula": "Ti6WZn5", "space_group": "Cmmm", "property": "plasma frequency and Fermi velocity", "method": {"name": "r²SCAN", "program": "The DFT code and BoltzTraP2 26.3.1", "known_error": "In our tests on 28 metals, its plasma frequencies missed the measured ones by 13% in the median and were mostly too high, most of all in the magnets Fe and FeSn, at 1.7 and 2.6 times the measured."}, "notes": ["BoltzTraP2 interpolated the bands from 1760 irreducible k-points. The sums over the Fermi surface are at 300 K, without spin–orbit coupling. The plasma frequency is Drude's, unscreened. All electrons are taken to have one mean free path λ, which isn't calculated. Correlations that make electrons heavier are left out.", "These are the figures of the magnetic order that is given, and can change much with that order."], "caution": "The crystal's structure or ground state is in some doubt; see the notes after the results.", "structure": {"cell": {"a": 4.454, "b": 13.332, "c": 6.23}, "sites": [["Ti", "4k", 0, 0, 0.2496], ["Ti", "8n", 0, 0.3346, 0.2465], ["W", "2b", 0.5, 0, 0], ["Zn", "2c", 0.5, 0, 0.5], ["Zn", "4i", 0, 0.1624, 0], ["Zn", "4j", 0, 0.1684, 0.5]], "relaxed_in": "r²SCAN", "starting_structure": "a calculated one from the Alexandria database"}, "values": {"plasma_frequency_eV": 2.12, "rms_fermi_velocity_1e5_m_per_s": 1.96, "resistivity_times_mean_free_path_1e-16_ohm_m2": 22.7, "lowest_plasma_frequency_eV": 1.4, "highest_plasma_frequency_eV": 2.56, "resistivity_times_mean_free_path_along_best_axis_1e-16_ohm_m2": 15.9, "resistivity_times_mean_free_path_along_worst_axis_1e-16_ohm_m2": 46.3}, "ground_state": {"method": "r²SCAN", "program": "dft", "energy_above_hull_meV_per_atom": 20, "magnetic_order": "antiferromagnetic", "kind_of_order_is_decided_in_this_method": false}, "notes_on_the_results": {"notes": ["The plasma frequency is 2.56 eV along a, 2.24 along c and 1.40 along b, with a root mean square of 2.12. On their own k-mesh, these sums have 0.69 states per eV and atom at the Fermi level.", "The resistivity times λ is 15.9 × 10⁻¹⁶ Ω m² along a, 21.1 along c and 46.3 along b, with a harmonic mean of 22.7.", "The remaining notes are on the crystal's structure and ground state.", "The magnetic order is undecided, since the lowest states are too close to rank with confidence. DFT often gives a metal weak moments that the real one lacks, so this one's may not be real."]}, "run_times": {"this_property": ["r²SCAN single point with band energies, 13 runs (24 atoms, 240 k-points, spin-polarised): from 51 s (bands at 50 k-points) to 2.9 min (bands at 320 k-points) on 16 vCPUs (AMD EPYC), summing to 26 min.", "BoltzTraP2, band interpolation and Boltzmann transport, 5 runs (24 atoms, 26 bands): from 4 s (50 irreducible k-points) to 23 s (1,760 irreducible k-points) on 4 vCPUs (Intel Xeon), summing to 43 s.", "Together these used 6.9 vCPU-hours."]}}